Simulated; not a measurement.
{"formula": "CeRhAs", "space_group": "Pnma", "property": "relaxed structure and ground state", "method": {"name": "PBE", "program": "dft", "in_general": "The crystal is relaxed with density functional theory in a plane-wave PAW code, using PBE, a GGA functional, with spin. DFT starts from a learned potential's guess (PET-MAD or PET-OMat) where that lies near the starting structure, and from the starting structure too where the guess goes far. A few collinear magnetic orders are tried wherever a moment survives, and the relaxation keeps the starting symmetry unless such an order lowers it. All this is at 0 K, for perfectly ordered crystals, without zero-point energy, spin–orbit coupling, a Hubbard U or long-range dispersion forces."}, "notes": ["Ce's 4f electrons are in the valence. Functionals often place such levels poorly, and we haven't tested PBE on them."], "structure": {"cell": {"a": 7.592, "b": 4.397, "c": 7.289}, "sites": [["Ce", "4c", -0.0092, 0.25, 0.2289], ["Rh", "4c", 0.2506, 0.25, 0.5673], ["As", "4c", 0.2823, 0.25, 0.9093]], "relaxed_in": "PBE", "starting_structure": "a measured one from the Crystallography Open Database", "before_relaxation": {"space_group": "Pnma", "cell": {"a": 7.535, "b": 4.308, "c": 7.365}, "sites": [["Ce", "4c", 0.0018, 0.25, 0.2278], ["Rh", "4c", 0.2212, 0.25, 0.5758], ["As", "4c", 0.2639, 0.25, 0.9125]]}}, "values": {"volume_Å3_per_atom": 20.28, "density_g_per_cm3": 8.68, "formation_energy_eV_per_atom": -1.132, "band_gap_eV": 0.0, "magnetic_order": "none"}, "measured": ["Measured at an unlisted temperature: a = 7.535 Å, b = 4.308 Å and c = 7.365 Å (Journal of Alloys and Compounds 313, 5, 2000; COD 1521878). The relaxed volume is 1.8% larger. In the measured cell, the relaxed fractional coordinates put every atom within 0.23 Å of its measured place. One As atom's nearest Ce in the measured crystal lies at 3.05 Å, and in the relaxed one those two lie 3.21 Å apart. Either the calculation or the measurement may be at fault, since published coordinates are often much less sure than the cell."], "notes_on_the_results": {"notes": ["Relaxed CeRhAs: space group Pnma, 12 atoms in the primitive cell, 20.28 Å³ per atom, 8.68 g/cm³", "Neighbours: Ce has 6 Rh at 2.83 to 3.22 Å, 6 As at 3.08 to 3.21 Å and 2 Ce at 3.81 Å. Rh has 3 As (2 at 2.49 and 1 at 2.50 Å) and 6 Ce at 2.83 to 3.22 Å. As has 3 Rh (2 at 2.49 and 1 at 2.50 Å) and 6 Ce at 3.08 to 3.21 Å.", "DFT ends in this structure both from the starting structure and from a learned potential's guess.", "Formation energy: −1.132 eV per atom, from fcc Ce (space group Fm-3m), fcc Rh (space group Fm-3m) and grey As (space group R-3m).", "Magnetism: no moments. No lower state came from starting with parallel or opposed spins.", "Band gap (PBE): none, or under 0.05 eV, as the valence and conduction bands touch or nearly do. The density of states at the Fermi level, averaged over about 0.1 eV, is 0.31 per eV per atom."]}, "run_times": {"this_calculation": ["PBE single point, 10 runs (12 atoms): from 13 s (128 k-points, light settings) to 7.2 min (128 k-points, spin-polarised, light settings) on 4 vCPUs, summing to 32 min.", "PBE single point, 2 runs (24 atoms, 64 k-points, spin-polarised, light settings): 56 to 59 s each on 16 vCPUs (AMD EPYC).", "PBE relaxation (12 atoms, 160 k-points, 8 steps): 41 s on 16 vCPUs (AMD EPYC).", "PBE relaxation (12 atoms, 60 k-points, 11 steps): 68 s on 4 vCPUs (AMD EPYC).", "PBE single point with band energies (12 atoms, 180 k-points, bands at 186 k-points): 13 s on 16 vCPUs (AMD EPYC).", "Together these used 2.9 vCPU-hours."]}}